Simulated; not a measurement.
{"formula": "(NH4)2CrCl6", "space_group": "Fm-3m", "property": "relaxed structure and formation energy", "method": {"name": "r²SCAN+U+rVV10 (U = 1 eV on Cr)", "program": "dft", "known_error": "On molecular and organic crystals with hydrogen in our tests, none with a Hubbard U, it put 14 formation energies 0.1 eV per atom below their measured enthalpies, and made volumes 5% too small, on average. Its competing phases and elements may have used any of our builds. Put on one zero, their energies agreed within 0.13 meV per atom in nine of ten, but about one magnetic run in fifty ended in another state."}, "notes": ["A learned potential took the relaxation's first steps, and DFT finished it. No distortion of lower symmetry was looked for, except any that an order of spins or orbitals brings, so the crystal may be unstable against one.", "The hull is built from a list of measured and predicted phases of these elements, in the same method. Most of those were relaxed by a learned potential and then loosely by DFT, which in a few left the potential's cell as it was.", "The energies of the metals with a U, and of O₂, F₂ and Cl₂, each have a shift that is fitted to measured formation enthalpies.", "The formation energy leaves out zero-point energy, which matters with so much hydrogen, and in our tests those of compounds rich in N–H bonds lay 0.06 to 0.19 eV per atom below their measured enthalpies.", "The formation energy is relative to N₂ molecules, H₂ molecules, Cr's fitted energy and Cl₂'s fitted energy.", "Our list of phases has no other structure of this formula, so none was compared.", "In our tests on five chlorides and bromides, the gap in r²SCAN with a U was up to 1.5 eV too narrow.", "r²SCAN+U+rVV10 can choose the wrong magnetic order, or give one to a crystal that really has none."], "caution": "Some of these results are doubtful; see the notes after them.", "values": {"formation_energy_eV_per_atom": -0.802, "energy_above_hull_meV_per_atom": 31, "band_gap_eV": 0.06, "gap_is_direct": false, "least_direct_gap_eV": 0.07, "density_g_per_cm3": 2.22, "volume_Å3_per_atom": 13.26, "magnetic_order": "ferromagnetic", "kind_of_order_is_decided_in_this_method": false, "net_moment_μB_per_formula_unit": 2.0, "dimensions_of_bonding": 0, "is_polar": false, "nearest_neighbours_Å": {"N–H": 1.02, "Cr–Cl": 2.3}, "neighbours": {"N": "4 H at 1.02 Å", "H": "1 N at 1.02 Å, facing 3 Cl at 2.67 Å (N–H···Cl 129°)", "Cr": "6 Cl at 2.30 Å [CrCl₆ octahedron]", "Cl": "1 Cr at 2.30 Å"}, "lowest_mixture_of_other_formulas": [{"formula": "NH4Cl", "space_group": "P-43m", "share_of_atoms": 0.431, "formation_energy_eV_per_atom": -0.687, "structure_is_from": "the Materials Project"}, {"formula": "NH4(HCl)3Cl", "space_group": "R3c", "share_of_atoms": 0.314, "formation_energy_eV_per_atom": -0.637, "structure_is_by_analogy": true}, {"formula": "CrCl3", "space_group": "R-3", "share_of_atoms": 0.235, "formation_energy_eV_per_atom": -1.428, "structure_is_from": "the Materials Project"}, {"formula": "N2", "share_of_atoms": 0.02}], "energy_above_that_mixture_meV_per_atom": 31}, "structure": {"cell": {"a": 9.66}, "sites": [["N", "8c", 0.25, 0.25, 0.25], ["H", "32f", 0.3112, 0.3112, 0.3112], ["Cr", "4a", 0, 0, 0], ["Cl", "24e", 0.2379, 0, 0]], "relaxed_in": "r²SCAN+U+rVV10 (U = 1 eV on Cr)", "before_relaxation": {"source": "a calculated one, made by putting other elements into a structure from the Materials Project or the Crystallography Open Database and relaxing it with the learned potential PET-OMat", "space_group": "Fm-3m", "cell": {"a": 9.931}, "sites": [["N", "8c", 0.25, 0.25, 0.25], ["H", "32f", 0.31, 0.31, 0.31], ["Cr", "4a", 0, 0, 0], ["Cl", "24e", 0.2313, 0, 0]]}}, "notes_on_the_results": {"notes": ["The strongest bonds, judged by their lengths, form separate CrCl₆ and NH₄ groups, and the shortest contact between those is H–Cl at 2.67 Å. Between atoms other than H it is N–Cl at 3.42 Å.", "The magnetic order is undecided, since the lowest states are too close to rank with confidence.", "The Cr ions lie on a symmetry axis and, by a rough count from the net moment, may have their d level partly filled, and no run started from a Jahn–Teller distortion that alternates from ion to ion. So r²SCAN+U+rVV10 could have missed a gap that needs such a distortion, or an order of the orbitals or charges.", "Occupations of the d shells' natural orbitals, out of 1 for each spin, with U = 1 eV on Cr: Cr, majority 0.98 × 2, 0.49 × 2, 0.40 and minority 0.36 × 2, 0.16, 0.12 × 2.", "The electrons with a U may settle in several states, and this is the lowest that a search found in this cell. The orbitals with a U have less symmetry than the starting structure, and the atoms were free to follow.", "The band gap runs from the top of the valence bands at Γ in the minority spin to the bottom of the conduction bands at Γ in the other. The least direct gap within one spin lies at Γ."]}, "run_times": {"relaxation_and_ground_state": ["r²SCAN+U+rVV10 single point (17 atoms, 4×4×4 k-mesh, spin-polarised): 30 s on 4 vCPUs (Intel Xeon).", "r²SCAN+U+rVV10 search for the lowest filling of the orbitals, 2 runs (17 atoms, 16 k-points, spin-polarised, light settings): 15 s to 6.7 min each on 4 vCPUs (Intel Xeon).", "r²SCAN+U+rVV10 single point, 10 runs (17 atoms): from 9 s (108 k-points, light settings) to 15 s (3×3×3 k-mesh, spin-polarised, light settings) on 4 vCPUs (Intel Xeon), summing to 1.9 min.", "r²SCAN+U+rVV10 single point, 6 runs (spin-polarised, light settings): from 5 s (17 atoms, 108 k-points) to 26 s (34 atoms, 32 k-points) on 16 vCPUs (Intel Xeon), summing to 86 s.", "r²SCAN+U+rVV10 relaxation, 5 runs (spin-polarised): from 9 s (17 atoms, 8×8×8 k-mesh, 2 steps) to 75 s (34 atoms, 256 k-points, 2 steps) on 16 vCPUs, summing to 2.2 min.", "r²SCAN+U+rVV10 single point with band energies, 2 runs (17 atoms, 8×8×8 k-mesh, spin-polarised): 9 s (bands at 3 k-points) and 23 s (bands at 111 k-points) on 16 vCPUs (Intel Xeon).", "Together these used 1.8 vCPU-hours."]}}